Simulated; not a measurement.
{"formula": "V3O4F2", "space_group": "P2_1", "property": "spontaneous polarisation and its reversal", "method": {"name": "r²SCAN+U (U = 1 eV on V), with a search for a non-polar structure from which the Berry phase could be followed, at 0 K", "program": "The DFT code, with our own scripts for that search", "known_error": "The error of these figures isn't known, since our tests against measurement counted no such run."}, "notes": ["References were sought only in the crystal's primitive cell. An antipolar order that needs a larger cell wasn't tried, and could lie far lower, even below the crystal.", "The remaining notes are on the crystal's structure and ground state.", "In our tests on oxides, the gap in r²SCAN with a U missed measured ones by 0.5 eV on average, and was about as often too wide as too narrow.", "r²SCAN+U can choose the wrong magnetic order, or give one to a crystal that really has none."], "caution": "Some of these results are doubtful; see the notes after them.", "values": {"spontaneous_polarisation_μC_per_cm2": null, "switching_barrier_upper_bound_meV_per_atom": null, "polar_well_depth_upper_bound_meV_per_atom": null, "ideal_switching_field_upper_bound_MV_per_cm": null, "reference_energy_above_the_crystal_meV_per_atom": null, "reference_structure": {"space_group": "P-1", "cell": {"a": 5.177, "b": 5.345, "c": 7.922, "alpha": 85.77, "beta": 74.19, "gamma": 88.51}, "sites": [["V", "2i", 0.1544, 0.5467, 0.6282], ["V", "2i", 0.27, 0.17, 0.0146], ["V", "2i", 0.272, 0.0264, 0.3769], ["O", "1a", 0, 0, 0], ["O", "1h", 0.5, 0.5, 0.5], ["O", "2i", 0.0016, 0.7481, 0.443], ["O", "2i", 0.1818, 0.311, 0.235], ["O", "2i", 0.4148, 0.8963, 0.1517], ["F", "2i", 0.221, 0.4599, 0.8591], ["F", "2i", 0.3283, 0.898, 0.6243]]}}, "structure": {"cell": {"a": 5.512, "b": 4.57, "c": 7.583, "beta": 92.97}, "sites": [["V", "2a", 0.0823, 0, 0.3473], ["V", "2a", 0.2675, 0.539, 0.0054], ["V", "2a", 0.3929, 0.0452, 0.6891], ["O", "2a", 0.1207, 0.8288, 0.5741], ["O", "2a", 0.2113, 0.3213, 0.7734], ["O", "2a", 0.2908, 0.7121, 0.2354], ["O", "2a", 0.444, 0.8323, 0.8943], ["F", "2a", 0.0569, 0.2142, 0.1], ["F", "2a", 0.3914, 0.2278, 0.4417]], "relaxed_in": "r²SCAN+U (U = 1 eV on V)", "starting_structure": "a calculated one from the Materials Project"}, "ground_state": {"method": "r²SCAN+U", "program": "dft", "energy_above_hull_meV_per_atom": 9, "magnetic_order": "ferromagnetic"}, "notes_on_the_results": {"notes": ["No polarisation or barrier is given. The reference is a non-polar structure halfway to the reversed crystal, but its moments aren't the crystal's. Each atom is taken straight to a nearby place of its kind in the reversed copy, so routes on which a group turns far, and most on which layers slide, aren't tried.", "Relaxed with its symmetry held, the reference came out 154 meV per atom above the crystal. It is given with its own axes, origin and order of sites.", "With a U this crystal's electrons have several states, which weren't searched again in the reference. That could therefore lie lower, so its energy, the well's depth and the field aren't given as values. Where a reference slides back into the crystal, it is relaxed again from a symmetric filling of the orbitals, which can leave it tens of meV per atom too high.", "The remaining notes are on the crystal's structure and ground state.", "Another structure of this formula, one from the Materials Project in space group Pmn2_1, lies 8 meV per atom below the crystal."]}, "run_times": {"this_property": ["r²SCAN+U relaxation, 4 runs (18 atoms, spin-polarised): from 28 s (90 k-points, 3 steps) to 2.9 min (96 k-points, 28 steps) on 16 vCPUs (AMD EPYC), summing to 5.3 min.", "r²SCAN+U single point, 2 runs (18 atoms, 196 k-points, spin-polarised): 28 to 48 s each on 16 vCPUs (AMD EPYC).", "r²SCAN+U single point with band energies, 3 runs (18 atoms, 196 k-points, spin-polarised): from 44 s (bands at 30 k-points) to 1.9 min (bands at 322 k-points) on 16 vCPUs (AMD EPYC), summing to 4.1 min.", "Together these used 2.8 vCPU-hours."]}}